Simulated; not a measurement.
{"material": "amorphous SiO₂/largely crystalline HfO₂ with an oxide layer of 50% Ge and 50% Zr", "family": "dipole layers between amorphous silica and largely crystalline hafnia", "design": {"dopant": "Ge", "codopant": "Zr", "share": 50}, "added_cations_1e14_per_cm2": {"Ge": 3.63, "Zr": 3.63}, "method": "Learned potentials made this structure. NEP89 quenched the two films, and PET-MAD relaxed them, and then, with every mass set to 25 u, melted the middle of the stack at 5000 K, held it at 3200 K for 4.5 ps, cooled it to 1400 K in 9 ps and then to 100 K, and relaxed it. r²SCAN at 500 eV (PAW, Γ point, dipole correction) then relaxed it for up to 12 steps, towards 0.12 eV/Å. Atoms tagged 0 stayed where the potentials put them, and those tagged 2 moved as one body. The undoped stacks' and crystalline oxides' values were calculated beforehand in the DFT code, with the same PAW files. A threshold shift is the vacuum step of a blank, which is the same stack with a layer of HfO₂, less this stack's.", "check_against_measurements": "This method missed its check: for six elements, differences between mean shifts were 0.32 V off, where 0.25 was allowed and predicting no change gives 0.44. That supports a large change's direction, and not its size. The other quantities are unchecked. No measured shift was compared for Ge. No measured shift was compared for Zr.", "limits": "There is no silicon channel, gate metal or fixed charge, and the layer was put at the interface by hand. The potentials have no explicit long-range electrostatics. PET-MAD's energies favour large dipoles more than r²SCAN's do, so it probably exaggerates differences between layers. The slab's free faces can set its gap. The melt's height is fixed by an assumed volume for each oxide, which the added thickness mostly repeats.", "note": "This is one small glass. Its step scatters from glass to glass by 0.6 to 1.2 V, depending on the layer, so only the mean of many is a prediction. A state's shares are as the DFT code divides it among the atoms, and another division would give other shares.", "zero_of_the_shifts": "The blank only adds HfO₂ to HfO₂, which should shift nothing, yet its vacuum step lies 0.26 ± 0.05 V from that of the stack with no layer, for an unknown cause. So the zero of these shifts is unsure by about that much, and those from the blank were mostly more negative than the measured ones. This layer's mean shift is negative from the blank and positive from the stack with no layer, so the calculation doesn't show which way it moves a threshold.", "threshold_shift_of_all_cells_V": {"mean": -0.046, "standard_error": 0.062, "cells": 127, "mean_from_the_stack_with_no_layer": 0.218}, "r2SCAN": {"vacuum_step_hafnia_less_silica_eV": -1.418, "slab_gap_eV": 4.308, "highest_filled_state_shares": {"O": 0.96, "Si": 0.0, "Hf": 0.04, "Ge": 0.0, "Zr": 0.0}, "lowest_empty_state_shares": {"O": 0.35, "Si": 0.01, "Hf": 0.14, "Ge": 0.01, "Zr": 0.49}, "threshold_shift_V": -0.167, "largest_force_left_eV_per_angstrom": 0.073, "dopants": {"Ge": {"effective_coordination_number": 3.95, "oxygen_bond_angstrom": 1.742, "share_of_its_oxygens_on_Si": 0.36, "share_of_its_oxygens_on_Hf": 0.29}, "Zr": {"effective_coordination_number": 4.79, "oxygen_bond_angstrom": 2.059, "share_of_its_oxygens_on_Si": 0.44, "share_of_its_oxygens_on_Hf": 0.38}}, "Si_O_Si_bridges": 41, "oxygens_on_one_Si": 14, "O_O_bonds": 0}, "structure_from_the_learned_potentials": {"cell_angstrom": [10.5, 10.5, 29.0], "elements": "O O Si O O O O Si O O O Si O O O Si O Si Si O O O O O O O Si O Si Si O O O Si O O Si O Si O Si O O O O Si O O Si O Si O O O O Si O O Si O O Si Si O O Si Si O Si Si O O O Hf O Hf O Hf Hf Hf Hf Hf O O O O O Hf O O O O O O O Hf O Hf O Hf O Hf O O Hf O Hf O Hf O O O Hf O O O O Hf O O O O O Hf O Hf Hf O O O Hf O Hf O O O O Hf O Hf O O O O O O Ge O Zr Zr O O Zr O O Ge O O O O Ge O Ge O Zr O O O", "tags": "011101100111100111110100110110010101000001100110000011000111101100001101111222121222221211121211222122211122121111222122121211211211111122222121111111111111111111111111", "positions_angstrom": [[8.967, 6.445, 8.156], [0.053, 0.194, 12.679], [2.647, 3.098, 11.329], [5.071, 6.948, 9.484], [9.405, 0.626, 8.042], [8.926, 5.976, 12.447], [8.923, 4.892, 10.176], [9.169, 3.607, 6.287], [5.308, 5.463, 5.328], [4.059, 4.718, 14.254], [7.924, 1.204, 13.042], [7.594, 9.142, 15.184], [5.125, 8.208, 11.548], [7.286, 8.563, 7.92], [1.901, 3.538, 7.569], [0.388, 1.22, 11.47], [8.449, 0.023, 10.511], [2.056, 4.388, 8.898], [9.654, 10.325, 9.428], [3.172, 9.404, 9.794], [4.008, 9.13, 7.409], [3.616, 4.787, 9.167], [6.119, 5.39, 7.761], [0.86, 5.498, 8.829], [4.674, 0.186, 11.512], [3.875, 9.873, 16.423], [3.455, 10.267, 8.404], [7.55, 3.772, 12.326], [3.903, 9.285, 11.267], [6.698, 5.622, 6.209], [3.082, 10.198, 5.247], [0.541, 0.367, 10.092], [2.336, 0.606, 7.58], [8.061, 1.362, 11.391], [7.866, 4.524, 5.862], [4.259, 3.34, 16.44], [9.377, 0.523, 6.415], [7.292, 7.122, 5.853], [1.704, 3.716, 5.966], [3.676, 7.601, 5.113], [1.979, 0.696, 5.985], [0.081, 7.951, 13.006], [6.504, 5.796, 11.348], [3.804, 6.419, 7.293], [4.608, 0.813, 8.927], [2.635, 5.108, 13.617], [6.623, 1.761, 10.67], [8.884, 2.026, 5.963], [8.414, 7.812, 8.83], [9.402, 3.874, 7.872], [4.685, 5.792, 8.484], [0.396, 0.261, 5.838], [1.687, 3.372, 10.059], [1.322, 4.473, 14.308], [2.661, 4.949, 5.403], [9.754, 5.168, 8.777], [0.123, 4.007, 5.605], [1.738, 1.944, 12.029], [4.742, 4.728, 15.712], [2.718, 4.499, 12.124], [7.569, 7.716, 10.22], [7.172, 8.71, 6.286], [7.984, 5.092, 11.503], [4.123, 2.614, 10.891], [8.358, 9.813, 5.917], [4.127, 9.036, 5.792], [3.829, 6.07, 5.71], [2.122, 2.226, 5.41], [6.089, 7.216, 10.695], [5.05, 1.352, 10.454], [5.762, 9.239, 5.62], [9.716, 8.743, 9.078], [6.229, 6.678, 18.015], [7.305, 2.794, 18.115], [3.966, 6.805, 19.33], [3.899, 9.318, 22.352], [0.397, 5.437, 23.832], [2.146, 1.482, 23.456], [4.375, 7.72, 17.592], [7.394, 4.074, 22.362], [5.834, 5.561, 19.773], [2.147, 6.734, 23.46], [9.137, 5.485, 21.88], [7.399, 7.882, 23.887], [9.135, 0.234, 21.869], [0.397, 7.88, 23.883], [3.908, 1.638, 20.042], [0.396, 4.071, 22.358], [7.334, 9.612, 20.259], [5.654, 9.212, 18.312], [0.905, 1.672, 15.215], [5.65, 8.204, 22.071], [5.725, 4.089, 18.426], [2.146, 5.484, 21.877], [9.143, 7.064, 18.108], [0.272, 8.408, 18.515], [7.394, 2.629, 23.885], [7.396, 9.32, 22.352], [9.143, 2.958, 22.068], [9.089, 5.624, 19.715], [9.146, 8.204, 22.068], [0.395, 9.319, 22.354], [7.391, 0.187, 23.826], [0.242, 4.301, 20.114], [7.459, 8.331, 18.663], [0.515, 9.468, 20.191], [9.142, 1.484, 23.454], [5.645, 2.958, 22.071], [2.171, 0.461, 19.74], [5.648, 5.486, 21.879], [9.244, 2.092, 18.296], [2.224, 7.926, 17.426], [0.592, 3.024, 18.528], [9.533, 2.161, 11.265], [3.898, 0.184, 23.825], [2.148, 2.955, 22.066], [0.397, 2.628, 23.878], [9.096, 0.613, 19.765], [5.644, 0.235, 21.867], [3.897, 7.879, 23.883], [7.488, 4.328, 20.266], [2.147, 8.205, 22.068], [7.498, 6.891, 20.128], [5.648, 6.733, 23.465], [1.224, 10.155, 17.777], [3.908, 3.079, 18.549], [5.644, 1.48, 23.455], [9.219, 6.274, 15.166], [3.98, 4.399, 20.272], [0.388, 0.187, 23.825], [5.476, 0.272, 19.719], [0.444, 1.53, 20.052], [2.305, 5.737, 19.815], [8.347, 4.664, 17.936], [5.361, 1.495, 17.976], [7.243, 1.528, 19.712], [7.393, 5.438, 23.842], [9.145, 6.735, 23.464], [3.893, 2.627, 23.885], [3.897, 4.071, 22.359], [2.144, 0.232, 21.872], [2.237, 1.896, 18.202], [3.896, 5.437, 23.834], [3.755, 9.621, 20.166], [9.086, 9.612, 18.393], [2.52, 6.722, 13.716], [1.716, 8.24, 13.48], [7.81, 8.265, 13.81], [7.172, 2.978, 14.102], [9.777, 0.859, 14.319], [6.428, 4.779, 15.45], [7.117, 2.157, 16.186], [5.292, 1.142, 15.884], [5.418, 2.136, 14.191], [7.408, 8.078, 16.412], [9.172, 7.157, 13.646], [0.593, 6.799, 19.687], [6.306, 10.088, 15.194], [1.425, 9.24, 14.93], [4.319, 6.15, 16.383], [0.398, 3.356, 15.248], [8.961, 9.975, 15.434], [2.197, 9.499, 16.47], [9.287, 2.947, 14.544], [7.819, 6.013, 16.526], [2.713, 9.088, 12.353], [2.283, 4.42, 18.393], [0.192, 3.96, 16.822]]}, "structure_after_r2SCAN": {"cell_angstrom": [10.5, 10.5, 29.0], "elements": "O O Si O O O O Si O O O Si O O O Si O Si Si O O O O O O O Si O Si Si O O O Si O O Si O Si O Si O O O O Si O O Si O Si O O O O Si O O Si O O Si Si O O Si Si O Si Si O O O Hf O Hf O Hf Hf Hf Hf Hf O O O O O Hf O O O O O O O Hf O Hf O Hf O Hf O O Hf O Hf O Hf O O O Hf O O O O Hf O O O O O Hf O Hf Hf O O O Hf O Hf O O O O Hf O Hf O O O O O O Ge O Zr Zr O O Zr O O Ge O O O O Ge O Ge O Zr O O O", "tags": "011101100111100111110100110110010101000001100110000011000111101100001101111222121222221211121211222122211122121111222122121211211211111122222121111111111111111111111111", "positions_angstrom": [[8.967, 6.445, 8.156], [0.141, 0.089, 12.663], [2.704, 3.049, 11.328], [5.114, 6.869, 9.55], [9.405, 0.626, 8.042], [9.14, 5.865, 12.403], [8.916, 4.843, 10.16], [9.169, 3.607, 6.287], [5.308, 5.463, 5.328], [4.207, 4.451, 14.388], [8.038, 1.11, 13.061], [7.893, 8.881, 15.299], [5.202, 8.21, 11.552], [7.286, 8.563, 7.92], [1.901, 3.538, 7.569], [0.452, 1.137, 11.464], [8.495, -0.023, 10.507], [2.056, 4.388, 8.901], [9.685, 10.302, 9.405], [3.199, 9.383, 9.794], [4.008, 9.13, 7.409], [3.613, 4.785, 9.153], [6.119, 5.39, 7.761], [0.86, 5.498, 8.829], [4.668, 0.169, 11.512], [4.219, 9.375, 16.642], [3.455, 10.267, 8.404], [7.63, 3.724, 12.381], [3.95, 9.243, 11.258], [6.698, 5.622, 6.209], [3.082, 10.198, 5.247], [0.581, 0.324, 10.062], [2.336, 0.606, 7.58], [8.121, 1.295, 11.41], [7.866, 4.524, 5.862], [4.543, 3.067, 16.566], [9.377, 0.523, 6.415], [7.292, 7.122, 5.853], [1.704, 3.716, 5.966], [3.676, 7.601, 5.113], [1.979, 0.696, 5.985], [0.317, 7.743, 13.197], [6.611, 5.806, 11.463], [3.804, 6.419, 7.293], [4.608, 0.813, 8.927], [2.828, 4.948, 13.726], [6.665, 1.696, 10.719], [8.884, 2.026, 5.963], [8.414, 7.812, 8.83], [9.402, 3.874, 7.872], [4.685, 5.792, 8.484], [0.396, 0.261, 5.838], [1.713, 3.406, 10.106], [1.466, 4.416, 14.417], [2.661, 4.949, 5.403], [9.754, 5.168, 8.777], [0.123, 4.007, 5.605], [1.816, 1.857, 11.982], [4.953, 4.466, 15.822], [2.845, 4.378, 12.22], [7.603, 7.699, 10.226], [7.172, 8.71, 6.286], [8.068, 5.039, 11.542], [4.175, 2.599, 10.852], [8.358, 9.813, 5.917], [4.127, 9.036, 5.792], [3.829, 6.07, 5.71], [2.122, 2.226, 5.41], [6.151, 7.176, 10.738], [5.086, 1.317, 10.452], [5.762, 9.239, 5.62], [9.733, 8.727, 9.045], [6.552, 6.371, 18.099], [7.633, 2.47, 18.215], [4.3, 6.48, 19.468], [4.243, 8.979, 22.451], [0.742, 5.097, 23.931], [2.49, 1.142, 23.554], [4.696, 7.435, 17.739], [7.738, 3.735, 22.461], [6.162, 5.235, 19.871], [2.491, 6.394, 23.559], [9.481, 5.145, 21.979], [7.743, 7.542, 23.985], [9.479, -0.106, 21.968], [0.741, 7.54, 23.981], [4.248, 1.306, 20.139], [0.741, 3.731, 22.456], [7.706, 9.29, 20.369], [6.025, 8.894, 18.454], [1.039, 1.534, 15.113], [5.994, 7.864, 22.17], [6.054, 3.764, 18.532], [2.49, 5.144, 21.975], [9.473, 6.719, 18.209], [0.605, 8.048, 18.643], [7.738, 2.29, 23.983], [7.74, 8.98, 22.451], [9.487, 2.618, 22.167], [9.42, 5.274, 19.81], [9.49, 7.864, 22.167], [0.74, 8.98, 22.452], [7.735, -0.152, 23.925], [0.562, 3.952, 20.199], [7.815, 8.016, 18.779], [0.851, 9.133, 20.302], [9.486, 1.144, 23.553], [5.989, 2.618, 22.169], [2.507, 0.125, 19.835], [5.992, 5.146, 21.977], [9.565, 1.762, 18.392], [2.465, 7.51, 17.56], [0.927, 2.686, 18.597], [9.598, 2.089, 11.293], [4.242, -0.155, 23.924], [2.492, 2.615, 22.164], [0.741, 2.288, 23.976], [9.438, 0.282, 19.865], [5.988, -0.105, 21.965], [4.241, 7.539, 23.981], [7.824, 3.984, 20.359], [2.491, 7.865, 22.167], [7.826, 6.548, 20.224], [5.992, 6.394, 23.564], [1.584, 9.8, 17.913], [4.231, 2.76, 18.656], [5.989, 1.14, 23.554], [9.405, 5.921, 15.186], [4.313, 4.068, 20.371], [0.733, -0.153, 23.924], [5.821, -0.047, 19.822], [0.786, 1.199, 20.132], [2.638, 5.41, 19.918], [8.645, 4.344, 18.015], [5.694, 1.178, 18.069], [7.573, 1.197, 19.806], [7.738, 5.098, 23.941], [9.49, 6.395, 23.563], [4.238, 2.287, 23.983], [4.241, 3.731, 22.458], [2.488, -0.108, 21.971], [2.576, 1.56, 18.283], [4.241, 5.097, 23.933], [4.091, 9.281, 20.247], [9.438, 9.288, 18.492], [2.848, 6.569, 13.792], [1.971, 8.047, 13.567], [8.05, 8.006, 13.924], [7.334, 2.876, 14.157], [9.878, 0.728, 14.318], [6.629, 4.544, 15.532], [7.406, 1.902, 16.246], [5.622, 0.883, 15.983], [5.644, 1.924, 14.317], [7.776, 7.816, 16.533], [9.399, 6.897, 13.726], [0.908, 6.455, 19.829], [6.59, 9.81, 15.306], [1.809, 9.022, 15.038], [4.562, 5.869, 16.533], [0.56, 3.216, 15.277], [9.236, 9.769, 15.466], [2.519, 9.081, 16.613], [9.427, 2.86, 14.596], [8.09, 5.718, 16.645], [2.785, 8.951, 12.348], [2.604, 4.088, 18.506], [0.497, 3.659, 16.916]]}, "run_times": ["melt and quench of 2 cells with the learned potential PET-MAD, 64 runs (168 atoms): 2,109 to 6,136 s each on 4 vCPUs (AMD EPYC, Intel Xeon).", "r²SCAN relaxation, 128 runs (168 atoms): 109 to 1,569 s each on 16 vCPUs (AMD EPYC, Intel Xeon).", "HSE06 single point, 4 runs (168 atoms): 424 to 1,477 s each on 16 vCPUs (AMD EPYC, Intel Xeon)."]}